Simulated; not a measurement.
{"formula": "NbIrAl", "space_group": "P-62m", "property": "orbital make-up of the electronic states", "method": {"name": "r²SCAN, with Löwdin's projections of the states", "program": "our DFT code", "known_error": "In our tests on 61 crystals, our DFT code and VASP agreed within 0.05 eV on a centre and 1 point on a share nine times in ten, but another choice of orbitals often changes a share by 10 to 60% of itself, and typically moves a centre by 0.1 eV, or by 0.3 for an early metal's d and 0.7 for a metal's p."}, "notes": ["Our DFT code projects the states on free atoms' orbitals, made orthogonal by Löwdin's method, and our own script averages over energy, so counts and shares are approximate.", "A shell's centre is the mean energy of the middle 80% of its filled states, over all its element's atoms, and its marks are the means around their 10% and 90% points. Its count includes its share of the bonds, so a formally empty shell has one too.", "Energies are from the Fermi level, and states are counted down to −12 eV, or −17 for Nb 4d and Al 3p. A shell may have gaps between its marks, so its centre is a mean and needn't be a level. Weight in a distant band can pull a mark far out, and the centre too.", "Densities of states are of both spins, and are converged to about 5%, except beside narrow peaks and in dips. Those at the Fermi level are averaged over about 0.1 eV, so beside a steep edge they take in its tail.", "The rest of the states lies in shells that aren't named, such as most elements' outer s, or in no orbital, as between the atoms. Most metals' empty p shells aren't projected on, so their neighbours' counts and shares take in part of that weight.", "These states are calculated without spin–orbit coupling, which would split Ir 5d."], "values": {"filled_shells": {"Nb 4d": {"electrons_per_atom": 4.2, "centre_eV": -2.93, "lower_mark_eV": -6.0, "upper_mark_eV": -0.6}, "Ir 5d": {"electrons_per_atom": 7.9, "centre_eV": -3.74, "lower_mark_eV": -5.6, "upper_mark_eV": -1.8}, "Al 3p": {"electrons_per_atom": 2.3, "centre_eV": -3.88, "lower_mark_eV": -7.3, "upper_mark_eV": -1.0}}, "states_at_the_fermi_level_per_eV_per_atom": 0.41, "mean_states_per_eV_per_atom_in_ranges_from_the_fermi_level": {"−1.5 to 0 eV": 0.56, "−0.3 to 0 eV": 0.38, "0 to 0.3 eV": 0.41, "0 to 1.5 eV": 0.68}, "shares_at_the_fermi_level_percent": {"Nb 4d": 51, "Ir 5d": 25, "Al 3p": 16, "the rest": 7}, "states_at_the_fermi_level_per_eV_per_atom_of_its_element": {"Nb 4d": 0.64, "Ir 5d": 0.32, "Al 3p": 0.2}}, "structure": {"cell": {"a": 7.45, "c": 2.919}, "sites": [["Nb", "3f", 0.3717, 0, 0], ["Ir", "1a", 0, 0, 0], ["Ir", "2d", "1/3", "2/3", 0.5], ["Al", "3g", 0.7115, 0, 0.5]], "relaxed_in": "r²SCAN", "starting_structure": "a calculated one from the Open Quantum Materials Database"}, "ground_state": {"method": "r²SCAN", "program": "our DFT code", "energy_above_hull_meV_per_atom": 50, "magnetic_order": "none"}, "notes_on_the_results": {"notes": ["Within 1.5 eV of the Fermi level the density of states, per eV and atom and averaged over about 0.1 eV, is highest (0.98) at +1.15 eV. Within 1.5 eV of the Fermi level it is lowest (0.37) at −0.25 eV."]}, "run_times": {"this_property": ["Our DFT code, r²SCAN single point with density of states (9 atoms, 432 k-points, 2,200-point k-mesh for the density of states): 53 s on 4 vCPUs (AMD EPYC)."]}}